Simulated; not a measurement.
{"formula": "La3RuAl3Ge2", "space_group": "P-62m", "property": "orbital make-up of the electronic states", "method": {"name": "r²SCAN, with Löwdin's projections of the states", "program": "our DFT code", "known_error": "In our tests on 61 crystals, our DFT code and VASP agreed within 0.05 eV on a centre and 1 point on a share nine times in ten, but another choice of orbitals often changes a share by 10 to 60% of itself, and typically moves a centre by 0.1 eV, or by 0.3 for an early metal's d and 0.7 for a metal's p."}, "notes": ["Our DFT code projects the states on free atoms' orbitals, made orthogonal by Löwdin's method, and our own script averages over energy, so counts and shares are approximate.", "A shell's centre is the mean energy of the middle 80% of its filled states, over all its element's atoms, and its marks are the means around their 10% and 90% points. Its count includes its share of the bonds, so a formally empty shell has one too.", "Energies are from the Fermi level, and states are counted down to −12 eV, or −17 for La 5d, Al 3p, Ge 4s and Ge 4p. A shell may have gaps between its marks, so its centre is a mean and needn't be a level. Weight in a distant band can pull a mark far out, and the centre too.", "Densities of states are of both spins, and are converged to about 5%, except beside narrow peaks and in dips. Those at the Fermi level are averaged over about 0.1 eV, so beside a steep edge they take in its tail.", "The rest of the states lies in shells that aren't named, such as most elements' outer s, or in no orbital, as between the atoms. Most metals' empty p shells aren't projected on, so their neighbours' counts and shares take in part of that weight.", "The d shell of La is wide enough to take in part of the neighbours' states, so its weight in the filled states and at the Fermi level can be too high.", "The f shell of La is empty in the free atom, so its count is mixed in from other states, and its weight in the filled states and at the Fermi level depends much on the projection."], "values": {"filled_shells": {"La 5d": {"electrons_per_atom": 2.2, "centre_eV": -2.37, "lower_mark_eV": -6.8, "upper_mark_eV": -0.5}, "La 4f": {"electrons_per_atom": 0.2, "centre_eV": -1.66, "lower_mark_eV": -4.2, "upper_mark_eV": -0.4}, "Ru 4d": {"electrons_per_atom": 7.4, "centre_eV": -2.0, "lower_mark_eV": -3.6, "upper_mark_eV": -0.9}, "Al 3p": {"electrons_per_atom": 2.0, "centre_eV": -2.88, "lower_mark_eV": -7.4, "upper_mark_eV": -0.6}, "Ge 4s": {"electrons_per_atom": 1.3, "centre_eV": -8.31, "lower_mark_eV": -9.0, "upper_mark_eV": -5.4}, "Ge 4p": {"electrons_per_atom": 2.9, "centre_eV": -2.16, "lower_mark_eV": -4.9, "upper_mark_eV": -0.9}}, "states_at_the_fermi_level_per_eV_per_atom": 0.45, "mean_states_per_eV_per_atom_in_ranges_from_the_fermi_level": {"−1.5 to 0 eV": 0.64, "−0.3 to 0 eV": 0.43, "0 to 0.3 eV": 0.38, "0 to 1.5 eV": 0.45}, "shares_at_the_fermi_level_percent": {"La 5d": 49, "Al 3p": 19, "Ru 4d": 14, "Ge 4p": 5, "La 4f": 3, "the rest": 9}, "states_at_the_fermi_level_per_eV_per_atom_of_its_element": {"La 5d": 0.67, "La 4f": 0.044, "Ru 4d": 0.58, "Al 3p": 0.27, "Ge 4s": 0.009, "Ge 4p": 0.098}}, "structure": {"cell": {"a": 7.273, "c": 4.434}, "sites": [["La", "3f", 0.4071, 0, 0], ["Ru", "1a", 0, 0, 0], ["Al", "3g", 0.7832, 0, 0.5], ["Ge", "2d", "1/3", "2/3", 0.5]], "relaxed_in": "r²SCAN", "starting_structure": "a calculated one from the Alexandria database"}, "ground_state": {"method": "r²SCAN", "program": "our DFT code", "energy_above_hull_meV_per_atom": 72, "magnetic_order": "none"}, "notes_on_the_results": {"notes": ["Within 1.5 eV of the Fermi level the density of states, per eV and atom and averaged over about 0.1 eV, is highest (1.33) at the lower end of that range. Within 1.5 eV of the Fermi level it is lowest (0.31) at +0.40 eV."]}, "run_times": {"this_property": ["Our DFT code, r²SCAN single point with density of states (9 atoms, 288 k-points, 1,815-point k-mesh for the density of states): 22 s on 16 vCPUs (AMD EPYC)."]}}